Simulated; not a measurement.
{"formula": "ZnMnIn2O6", "space_group": "R3", "property": "magnetic ground state among collinear orders", "method": {"name": "r²SCAN+U (U = 1.7 eV on Mn)", "program": "dft", "known_error": "On oxides and halides with a U in our tests, it told rightly whether a magnet has a net moment or is an antiferromagnet in 158 of 184, missed measured ordered moments by 0.3 μB on average, and gave an order to 10 of 11 that really have none. Its competing phases and elements may have used one too. Put on one zero, their energies agreed within 0.13 meV per atom in nine of ten, but about one magnetic run in fifty ended in another state."}, "notes": ["The moments are spins alone, and a site's is that within a sphere whose radius is about 0.4 of its atom's shortest bond.", "In our tests on oxides, the gap in r²SCAN with a U missed measured ones by 0.5 eV on average, and was about as often too wide as too narrow."], "caution": "Some of these results are doubtful; see the notes after them.", "structure": {"cell": {"a": 5.267, "c": 13.866}, "sites": [["Zn", "3a", 0, 0, 0], ["Mn", "3a", 0, 0, 0.4836], ["In", "3a", 0, 0, 0.2723], ["In", "3a", 0, 0, 0.7801], ["O", "9b", 0.0036, 0.6225, 0.2207], ["O", "9b", 0.0599, 0.3712, 0.0605]], "relaxed_in": "r²SCAN+U (U = 1.7 eV on Mn)", "starting_structure": "a calculated one from the Alexandria database"}, "values": {"magnetic_order": "ferromagnetic", "kind_of_order_is_decided_in_this_method": true, "net_moment_μB_per_formula_unit": 3.0, "magnetisation_T": 0.31, "site_moments_μB": {"Mn": 2.68}, "list_of_orders": [{"order": "parallel spins", "energy_meV_per_magnetic_atom": 0}, {"order": "spins opposed in 2/3 of the Mn–Mn pairs at 5.27 Å and 1/3 at 5.53 Å", "energy_meV_per_magnetic_atom": 0.9}, {"order": "spins opposed in 1/3 of the Mn–Mn pairs at 5.27 Å and 1/3 at 5.53 Å", "energy_meV_per_magnetic_atom": 1.0}, {"order": "spins opposed in 2/3 of the Mn–Mn pairs at 5.27 Å and 2/3 at 5.53 Å", "energy_meV_per_magnetic_atom": 2.0}]}, "ground_state": {"method": "r²SCAN+U", "program": "dft", "energy_above_hull_meV_per_atom": 50}, "notes_on_the_results": {"notes": ["By their coarse meshes of k-points, the list's energies can be several meV off.", "This is the lowest state found from six collinear starts. The list's distances and energies, per Mn, are from rougher runs with fewer k-points, on the structure relaxed from parallel spins. With the full k-points, and relaxed only where that promised a gain, the best other state lies 0.9 meV per Mn higher. The list leaves out further states, from +3.8 up."]}}